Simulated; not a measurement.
{"series": "Films of LiIrGa2 (space group Fm-3m) with diffuse faces", "what_changes": "the face and the current's direction", "about": "These values are gathered from the members' own records, and the series may have further members that aren't given here. A pair of members is compared in the methods that have both. The methods disagree on it if two put it in opposite orders, each by more than any stated margin, and it's otherwise too close to tell if one is within that margin. Signs are counted likewise. A percentage is null where the mean size is within the margin. Agreement between methods doesn't show that they're right.", "quantities": [{"quantity": "the resistivity at 10 nm and 295 K, in µΩ cm", "methods_and_checks": ["Plane-wave PAW DFT, on perfect crystals, each at its functional's own 0 K lattice. Each film or square line is a flawless single crystal at 295 K, with the bulk's bands, and with walls that are assumed to scatter every electron diffusely. Grain boundaries, liners, surface states and confinement are left out, so the narrowest widths only show that model's limit. It's solved in the relaxation-time approximation, in which each state takes the transport time of the nearest patch of the Fermi surface in the bulk's full Boltzmann solution for scattering by phonons. A mean is over 192 evenly spread orientations, as for long grains in series. This model passed its lab check on elemental metals' films. With diffuse faces the main method differed from 16 measured rises in resistivity of thin single-crystal films, of 6 elemental metals and nearly all from one laboratory, by 39% on average (12 too low), where our limit for passing is 50%, and gave about half of the one magnet's. It differed from 12 less certain values by a factor of 1.5 on average. An earlier study of this model missed a stricter limit on more films. Lines are unchecked. No compound has a firm check. The indices count a conventional cell whose a, b and c are 6.03, 6.03 and 6.03 Å."], "members": [{"member": "(001), with the current along [110]", "r²SCAN": 22.2, "PBEsol": 21.2, "RPBE": 24.6, "r²SCAN with spin–orbit coupling": 23.9}, {"member": "(001), with the current at right angles to [110]", "r²SCAN": 22.2, "PBEsol": 21.2, "RPBE": 24.6, "r²SCAN with spin–orbit coupling": 23.9}, {"member": "(110), with the current along [1-10]", "r²SCAN": 20.7, "PBEsol": 19.7, "RPBE": 23.0, "r²SCAN with spin–orbit coupling": 23.3}, {"member": "(110), with the current at right angles to [1-10]", "r²SCAN": 21.9, "PBEsol": 20.9, "RPBE": 24.4, "r²SCAN with spin–orbit coupling": 23.7}, {"member": "(111), with the current along [10-1]", "r²SCAN": 21.4, "PBEsol": 20.3, "RPBE": 23.7, "r²SCAN with spin–orbit coupling": 23.7}, {"member": "(111), with the current at right angles to [10-1]", "r²SCAN": 21.4, "PBEsol": 20.3, "RPBE": 23.7, "r²SCAN with spin–orbit coupling": 23.7}], "agreement": {"margin": 0.2, "all methods": {"on_each_member's_sign": {"agree": 6, "disagree": 0}, "on_each_pair's_order": {"agree": 5, "disagree": 0, "too_close_to_tell": 10}}, "PBEsol against r²SCAN": {"on_each_member's_sign": {"agree": 6, "disagree": 0}, "on_each_pair's_order": {"agree": 13, "disagree": 0, "too_close_to_tell": 2}, "mean_difference": -1.03, "mean_absolute_difference_as_percent_of_the_mean_size": 4.8, "mean_absolute_difference_in_changes_between_members_as_percent_of_their_mean_size": 7.7}, "RPBE against r²SCAN": {"on_each_member's_sign": {"agree": 6, "disagree": 0}, "on_each_pair's_order": {"agree": 11, "disagree": 0, "too_close_to_tell": 4}, "mean_difference": 2.37, "mean_absolute_difference_as_percent_of_the_mean_size": 10.9, "mean_absolute_difference_in_changes_between_members_as_percent_of_their_mean_size": 13.5}, "r²SCAN with spin–orbit coupling against r²SCAN": {"on_each_member's_sign": {"agree": 6, "disagree": 0}, "on_each_pair's_order": {"agree": 5, "disagree": 0, "too_close_to_tell": 10}, "mean_difference": 2.07, "mean_absolute_difference_as_percent_of_the_mean_size": 9.6, "mean_absolute_difference_in_changes_between_members_as_percent_of_their_mean_size": 65.4}}}]}